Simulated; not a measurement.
{"material": "SrTiO₃/BaHf₀.₂₅Ge₀.₇₅O₃ on NdGaO₃(001)", "family": "junctions of perovskite oxides", "design": {"substrate": "NdGaO3", "face": "001", "first": "SrTiO3", "second": "BaHf0.25Ge0.75O3"}, "junction": "SrTiO₃/BaHf₀.₂₅Ge₀.₇₅O₃ on NdGaO₃(001)", "structure": "perovskite", "substrate": "NdGaO₃", "face": "(001)", "method": {"program": "dft", "version": "0.2.0 for most permittivities and relaxations of superlattices", "settings": "PAW at 520 eV. Each layer is relaxed in r²SCAN as a strained bulk crystal. Its band edges are those of a dielectric-dependent hybrid, which is PBE0 with its share of exact exchange set once to the inverse of the layer's electronic permittivity in r²SCAN. r²SCAN adds the shifts from a finer k-mesh and from spin–orbit coupling. The potentials at the atoms of an r²SCAN superlattice line up the two layers, whose middles are held while the interfaces relax, and the barriers are the mean of its two interfaces'."}, "check_against_measurements": {"summary": "The barrier for holes was compared with five measured junctions (Schafranek et al., 2011; Treske et al., 2015; Baniecki et al., 2017; Kim et al., 2019; Hoffmann et al., 2026), which are too few for a verdict. Two of the five are photoemission values that their authors think 0.3 and 0.4 eV too small, and two more junctions were left out since laboratories disagree. Its mean error was 0.58 eV in a value, more than the measured values' mean size of 0.34 eV, and 0.43 eV in a change between two junctions, which beats predicting no change (0.73 eV) only through one of the five. Two barriers calculated as 1.1 eV were measured as 0.16 and 0.30 eV, and one calculated as −0.54 eV as 0.15 eV. HSE06, which hadn't been chosen beforehand, did better on the same five, with 0.37 eV in a value and 0.16 eV in a change. The barrier for electrons did worse than predicting no change, with a mean error of 1.2 eV on six junctions, whose values were derived from valence offsets and gaps, or from tunnelling fits that their authors call underestimates (Kim et al., 2017 and 2019; Cho et al., 2021). Alloys and the gaps are unchecked.", "properties": {"barrier for holes": {"bar": "missed, with too few cases, an error in a change of 0.43 eV, against a bar of 0.35 and 0.73 for predicting no change, and an error in a value of 0.58 eV, against a bar of 0.17", "least_change_taken_as_resolved": "0.75 eV"}}, "failed": {"barrier for electrons": "an error in a change of 0.83 eV, against a bar of 0.13 and 0.27 for predicting no change"}}, "warnings": "An alloy is one small ordered cell, the interfaces are undoped, and the atoms don't vibrate. Whether a layer could be grown, or would relax its strain, separate or take another structure, is untested. Each bulk layer keeps a centre of inversion, so a ferroelectric is calculated unpolarised. The superlattice's free planes can polarise. In five junctions with a titanate, barring their moves in the plane changed the r²SCAN line-up by up to 0.05 eV. Relaxed in the DFT code's r²SCAN, eleven alloys' lattice constants lay from 0.1% below to 0.8% above the interpolated ones, so an alloy's strains can be out by that much. Two B cations in equal amounts are in rock-salt order, whose gap may be far from a random alloy's. The layers share an AO plane at one interface and a BO₂ plane at the other, and the barriers are the mean of the two. Those planes leave no charge even where the cations' valences differ, so any electron gas is left out.", "definitions": "The barrier for electrons is the second layer's conduction edge less the first's, and that for holes is the first's valence edge less the second's. Of the four methods, the last is the result, and the only one that the check against measurements speaks of. The substrate only sets the lattice in the plane. Strain is positive under tension, against a lattice that in an alloy is interpolated linearly between calculated ones.", "barriers_from_the_first_layer_into_the_second_eV": {"r²SCAN": {"electrons": 0.108, "holes": -0.065}, "HSE06": {"electrons": -0.05, "holes": 0.084}, "dielectric-dependent hybrid": {"electrons": 0.084, "holes": 0.316}, "that hybrid with spin–orbit coupling": {"electrons": 0.096, "holes": 0.322}}, "calculated_alignment": "between straddling and staggered, as one barrier is under 0.1 eV", "layers": [{"material": "SrTiO₃", "is_an_ordered_model_of_an_alloy": false, "strains_along_the_cell_vectors_in_the_plane_percent": [-0.98, -0.98], "principal_strains_in_the_plane_percent": [-0.98, -0.98], "strain_along_the_growth_percent": 0.83, "mean_bonds_A": {"Ti–O": 1.951}, "mean_B_O_B_angles_degrees": {"in the plane": 169.3, "across the plane": 180.0}, "electronic_permittivity_r2scan": 5.64, "share_of_exact_exchange": 0.177, "orbitals_of_the_edges_r2scan": {"valence": {"O 2p": 0.99, "Ti 3d": 0.01}, "conduction": {"O 2p": 0.012, "Ti 3d": 0.988}}, "gap_eV": {"r²SCAN": 2.382, "HSE06": 3.463, "dielectric-dependent hybrid": 3.536, "that hybrid with spin–orbit coupling": 3.52}, "structure_before_relaxing_A": {"symbols": ["O", "O", "O", "O", "O", "O", "O", "O", "O", "O", "O", "O", "Ti", "Ti", "Ti", "Ti", "Sr", "Sr", "Sr", "Sr"], "cell": [[5.47, 0.0, 0.0], [0.0, 5.47, 0.0], [0.0, 0.0, 7.858181]], "positions": [[1.23075, 1.50425, -0.196457], [3.96575, 1.23075, 0.196457], [1.50425, 4.23925, -0.196457], [4.23925, 3.96575, 0.196457], [0.273496, 0.0, 1.964545], [2.461504, 2.735, 1.964545], [1.50425, 1.23075, 4.125548], [4.23925, 1.50425, 3.732633], [1.23075, 3.96575, 4.125548], [3.96575, 4.23925, 3.732633], [-0.273496, 0.0, 5.893636], [3.008496, 2.735, 5.893636], [0.0, 0.0, 0.0], [2.735, 2.735, 0.0], [0.0, 0.0, 3.929091], [2.735, 2.735, 3.929091], [2.735, 0.0, 1.964545], [0.0, 2.735, 1.964545], [2.735, 0.0, 5.893636], [0.0, 2.735, 5.893636]]}, "structure_after_relaxing_A": {"symbols": ["O", "O", "O", "O", "O", "O", "O", "O", "O", "O", "O", "O", "Ti", "Ti", "Ti", "Ti", "Sr", "Sr", "Sr", "Sr"], "cell": [[5.47, 0.0, 0.0], [0.0, 5.47, 0.0], [0.0, -0.000111, 7.876939]], "positions": [[1.240003, 1.494894, 7.876584], [3.975003, 1.239994, 0.000355], [1.494997, 4.229894, 7.876584], [4.229997, 3.974994, 0.000355], [0.000494, -2.8e-05, 1.969235], [2.734506, 2.734972, 1.969235], [1.494997, 1.239939, 3.938825], [4.229997, 1.49495, 3.938114], [1.240003, 3.974939, 3.938825], [3.975003, 4.22995, 3.938114], [5.469506, -8.4e-05, 5.907705], [2.735494, 2.734916, 5.907705], [0.0, 0.0, -0.0], [2.735, 2.735, 0.0], [0.0, -5.6e-05, 3.93847], [2.735, 2.734944, 3.93847], [2.734933, -2.8e-05, 1.969235], [6.7e-05, 2.734972, 1.969235], [2.735067, -8.4e-05, 5.907705], [-6.7e-05, 2.734916, 5.907705]]}}, {"material": "BaHf₀.₂₅Ge₀.₇₅O₃", "is_an_ordered_model_of_an_alloy": true, "strains_along_the_cell_vectors_in_the_plane_percent": [-2.89, -2.89], "principal_strains_in_the_plane_percent": [-2.89, -2.89], "strain_along_the_growth_percent": 2.57, "mean_bonds_A": {"Hf–O": 2.065, "Ge–O": 1.939}, "mean_B_O_B_angles_degrees": {"in the plane": 180.0, "across the plane": 180.0}, "electronic_permittivity_r2scan": 4.53, "share_of_exact_exchange": 0.221, "orbitals_of_the_edges_r2scan": {"valence": {"O 2p": 1.0}, "conduction": {"O 2s": 0.183, "O 2p": 0.228, "Hf 6s": 0.036, "Hf 5d": 0.007, "Ge 4s": 0.521, "Ba 5s": 0.005, "Ba 6s": 0.016}}, "gap_eV": {"r²SCAN": 2.425, "HSE06": 3.497, "dielectric-dependent hybrid": 3.936, "that hybrid with spin–orbit coupling": 3.938}, "structure_before_relaxing_A": {"symbols": ["O", "O", "O", "O", "O", "O", "O", "O", "O", "O", "O", "O", "Hf", "Ge", "Ge", "Ge", "Ba", "Ba", "Ba", "Ba"], "cell": [[5.47, 0.0, 0.0], [0.0, 5.47, 0.0], [0.0, 0.0, 8.10759]], "positions": [[1.23075, 1.50425, -0.202696], [3.96575, 1.23075, 0.202696], [1.50425, 4.23925, -0.202696], [4.23925, 3.96575, 0.202696], [0.273491, 0.0, 2.026897], [2.461509, 2.735, 2.026897], [1.23075, 1.50425, 4.256491], [3.96575, 1.23075, 3.851098], [1.50425, 4.23925, 4.256491], [4.23925, 3.96575, 3.851098], [-0.273491, 0.0, 6.080692], [3.008491, 2.735, 6.080692], [0.0, 0.0, 0.0], [2.735, 2.735, 0.0], [0.0, 0.0, 4.053795], [2.735, 2.735, 4.053795], [2.735, 0.0, 2.026897], [0.0, 2.735, 2.026897], [2.735, 0.0, 6.080692], [0.0, 2.735, 6.080692]]}, "structure_after_relaxing_A": {"symbols": ["O", "O", "O", "O", "O", "O", "O", "O", "O", "O", "O", "O", "Hf", "Ge", "Ge", "Ge", "Ba", "Ba", "Ba", "Ba"], "cell": [[5.47, 0.0, 0.0], [0.0, 5.47, 0.0], [-1e-05, 0.0, 8.170585]], "positions": [[1.439734, 1.439594, 8.170587], [4.030406, 1.439743, -2e-05], [1.439584, 4.030258, 8.170604], [4.030256, 4.030407, -2e-06], [1.8e-05, -2.1e-05, 2.122287], [2.734986, 2.735025, 2.164042], [1.356361, 1.356382, 4.085304], [4.113614, 1.356369, 4.085281], [1.356376, 4.113631, 4.085304], [4.113629, 4.113618, 4.085281], [5.469972, 2.1e-05, 6.048297], [2.735004, 2.734976, 6.006542], [0.0, -0.0, 0.0], [2.735, 2.735, 0.0], [-5e-06, 0.0, 4.085292], [2.734995, 2.735, 4.085292], [2.735003, -1.2e-05, 2.117784], [-1e-05, 2.734967, 2.117783], [2.734987, 1.3e-05, 6.052801], [0.0, 2.735034, 6.052802]]}}], "superlattice": {"thicknesses_A": {"BaHf₀.₂₅Ge₀.₇₅O₃": 22.5, "SrTiO₃": 25.6}, "atoms_held": [1, 3, 6, 8, 11, 14, 17, 20, 23, 26, 29, 31, 34, 36, 39, 42, 45, 48, 51, 53, 56, 59, 63, 66, 70, 73, 76, 79, 82, 85, 89, 92, 95, 98, 102, 105, 108, 111, 115, 118], "structure_before_relaxing_A": {"symbols": ["O", "O", "O", "O", "O", "O", "O", "O", "O", "O", "O", "O", "O", "O", "O", "O", "O", "O", "O", "O", "O", "O", "O", "O", "O", "O", "O", "O", "O", "O", "O", "O", "O", "Hf", "Hf", "Hf", "Ge", "Ge", "Ge", "Ge", "Ge", "Ge", "Ge", "Ge", "Ba", "Ba", "Ba", "Ba", "Ba", "Ba", "Ba", "Ba", "Ba", "Ba", "Ba", "O", "O", "O", "O", "O", "O", "O", "O", "O", "O", "O", "O", "O", "O", "O", "O", "O", "O", "O", "O", "O", "O", "O", "O", "O", "O", "O", "O", "O", "O", "O", "O", "O", "O", "O", "O", "O", "O", "O", "Ti", "Ti", "Ti", "Ti", "Ti", "Ti", "Ti", "Ti", "Ti", "Ti", "Ti", "Ti", "Ti", "Sr", "Sr", "Sr", "Sr", "Sr", "Sr", "Sr", "Sr", "Sr", "Sr", "Sr", "Sr", "Sr"], "cell": [[5.47, 0.0, 0.0], [0.0, 5.47, 0.0], [-2.8e-05, -0.000361, 48.06916]], "positions": [[1.439744, 1.439594, 2e-06], [1.439734, 1.439594, 8.170587], [1.439724, 1.439594, 16.341172], [4.030396, 1.439743, 8.170565], [4.030386, 1.439743, 16.34115], [1.439594, 4.030258, 1.9e-05], [1.439584, 4.030258, 8.170604], [1.439574, 4.030258, 16.341189], [4.030246, 4.030407, 8.170583], [4.030236, 4.030407, 16.341168], [1.8e-05, 5.469979, 2.122287], [8e-06, -2.1e-05, 10.292872], [-2e-06, -2.1e-05, 18.463457], [2.734986, 2.735025, 2.164042], [2.734976, 2.735025, 10.334627], [2.734966, 2.735025, 18.505212], [1.356361, 1.356382, 4.085304], [1.356351, 1.356382, 12.255889], [1.356341, 1.356382, 20.426474], [4.113614, 1.356369, 4.085281], [4.113604, 1.356369, 12.255866], [4.113594, 1.356369, 20.426451], [1.356376, 4.113631, 4.085304], [1.356366, 4.113631, 12.255889], [1.356356, 4.113631, 20.426474], [4.113629, 4.113618, 4.085281], [4.113619, 4.113618, 12.255866], [4.113609, 4.113618, 20.426451], [5.469972, 2.1e-05, 6.048297], [5.469962, 2.1e-05, 14.218882], [2.735004, 2.734976, 6.006542], [2.734994, 2.734976, 14.177127], [2.734984, 2.734976, 22.347712], [0.0, -0.0, 0.0], [5.46999, -0.0, 8.170585], [5.46998, -0.0, 16.34117], [2.73499, 2.735, 8.170585], [2.73498, 2.735, 16.34117], [5.469995, -0.0, 4.085292], [5.469985, -0.0, 12.255877], [5.469975, -0.0, 20.426462], [2.734995, 2.735, 4.085292], [2.734985, 2.735, 12.255877], [2.734975, 2.735, 20.426462], [2.735003, -1.2e-05, 2.117784], [2.734993, -1.2e-05, 10.288369], [2.734983, -1.2e-05, 18.458954], [5.46999, 2.734967, 2.117783], [5.46998, 2.734967, 10.288368], [5.46997, 2.734967, 18.458953], [2.734987, 1.3e-05, 6.052801], [2.734977, 1.3e-05, 14.223386], [0.0, 2.735034, 6.052802], [5.46999, 2.735034, 14.223387], [5.46998, 2.735034, 22.393972], [1.239976, 1.494978, 24.437988], [1.239976, 1.494867, 32.314927], [1.239976, 1.494756, 40.191866], [3.974975, 1.239967, 24.438698], [3.974976, 1.239856, 32.315637], [3.974975, 1.239745, 40.192576], [3.975003, 1.239994, 0.000355], [1.494969, 4.229978, 24.437988], [1.494969, 4.229867, 32.314927], [1.494969, 4.229756, 40.191866], [4.229969, 3.974967, 24.438698], [4.22997, 3.974856, 32.315637], [4.22997, 3.974745, 40.192576], [4.229997, 3.974994, 0.000355], [0.000467, -5.5e-05, 26.407578], [0.000467, -0.000166, 34.284517], [0.000467, -0.000277, 42.161456], [2.734478, 2.734945, 26.407578], [2.734479, 2.734834, 34.284517], [2.734479, 2.734723, 42.161456], [1.494969, 1.239912, 28.377168], [1.494969, 1.239801, 36.254107], [1.494969, 1.23969, 44.131046], [4.22997, 1.494923, 28.376457], [4.22997, 1.494812, 36.253396], [4.22997, 1.494701, 44.130335], [1.239976, 3.974912, 28.377168], [1.239976, 3.974801, 36.254107], [1.239976, 3.97469, 44.131046], [3.974976, 4.229923, 28.376457], [3.974975, 4.229812, 36.253396], [3.974975, 4.229701, 44.130335], [5.469478, -0.0, 22.469109], [5.469478, -0.000111, 30.346048], [5.469478, -0.000222, 38.222987], [5.469478, -0.000333, 46.099926], [2.735466, 2.734889, 30.346048], [2.735466, 2.734778, 38.222987], [2.735466, 2.734667, 46.099926], [5.469972, -2.7e-05, 24.438343], [5.469972, -0.000138, 32.315282], [5.469973, -0.000249, 40.192221], [2.734972, 2.734973, 24.438343], [2.734972, 2.734862, 32.315282], [2.734972, 2.734751, 40.192221], [2.735, 2.735, -0.0], [5.469972, -8.3e-05, 28.376813], [5.469972, -0.000194, 36.253752], [5.469973, -0.000305, 44.130691], [2.734972, 2.734917, 28.376813], [2.734972, 2.734806, 36.253752], [2.734972, 2.734695, 44.130691], [2.734905, -5.5e-05, 26.407578], [2.734905, -0.000166, 34.284517], [2.734905, -0.000277, 42.161456], [4e-05, 2.734945, 26.407578], [4e-05, 2.734834, 34.284517], [4e-05, 2.734723, 42.161456], [2.73504, -0.0, 22.469109], [2.735039, -0.000111, 30.346048], [2.73504, -0.000222, 38.222987], [2.735039, -0.000333, 46.099926], [5.469906, 2.734889, 30.346048], [5.469906, 2.734778, 38.222987], [5.469906, 2.734667, 46.099926]]}, "structure_after_relaxing_A": {"symbols": ["O", "O", "O", "O", "O", "O", "O", "O", "O", "O", "O", "O", "O", "O", "O", "O", "O", "O", "O", "O", "O", "O", "O", "O", "O", "O", "O", "O", "O", "O", "O", "O", "O", "Hf", "Hf", "Hf", "Ge", "Ge", "Ge", "Ge", "Ge", "Ge", "Ge", "Ge", "Ba", "Ba", "Ba", "Ba", "Ba", "Ba", "Ba", "Ba", "Ba", "Ba", "Ba", "O", "O", "O", "O", "O", "O", "O", "O", "O", "O", "O", "O", "O", "O", "O", "O", "O", "O", "O", "O", "O", "O", "O", "O", "O", "O", "O", "O", "O", "O", "O", "O", "O", "O", "O", "O", "O", "O", "O", "Ti", "Ti", "Ti", "Ti", "Ti", "Ti", "Ti", "Ti", "Ti", "Ti", "Ti", "Ti", "Ti", "Sr", "Sr", "Sr", "Sr", "Sr", "Sr", "Sr", "Sr", "Sr", "Sr", "Sr", "Sr", "Sr"], "cell": [[5.47, 0.0, 0.0], [0.0, 5.47, 0.0], [-2.8e-05, -0.000361, 48.06916]], "positions": [[1.204458, 1.617125, -0.023285], [1.439734, 1.439594, 8.170587], [1.444419, 1.446184, 16.32613], [4.030396, 1.439743, 8.170565], [4.025258, 1.445869, 16.326124], [1.61738, 4.2649, -0.023091], [1.439584, 4.030258, 8.170604], [1.444736, 4.024125, 16.326115], [4.030246, 4.030407, 8.170583], [4.025577, 4.023806, 16.326131], [-0.00012, 5.469617, 2.173549], [8e-06, -2.1e-05, 10.292872], [2e-05, -1.2e-05, 18.459835], [2.734885, 2.734713, 2.223249], [2.734976, 2.735025, 10.334627], [2.735018, 2.734989, 18.654909], [1.362101, 1.345796, 4.12313], [1.356351, 1.356382, 12.255889], [1.362305, 1.324423, 20.523321], [4.12403, 1.361861, 4.123147], [4.113604, 1.356369, 12.255866], [4.11135, 1.327805, 20.522667], [1.345955, 4.107688, 4.123133], [1.356366, 4.113631, 12.255889], [1.358707, 4.142172, 20.522702], [4.107795, 4.123707, 4.123154], [4.113619, 4.113618, 12.255866], [4.10775, 4.145543, 20.523288], [5.46996, -0.000164, 6.073755], [5.469962, 2.1e-05, 14.218882], [2.735013, 2.734822, 6.036604], [2.734994, 2.734976, 14.177127], [2.73508, 2.734971, 22.381004], [-0.000361, -0.000232, 0.062141], [5.46999, 0.0, 8.170585], [5.469993, 1e-06, 16.379043], [2.73499, 2.735, 8.170585], [2.734996, 2.734995, 16.180182], [5.469826, -0.000142, 4.122335], [5.469985, 0.0, 12.255877], [5.470015, -1.8e-05, 20.533869], [2.73488, 2.734968, 4.110621], [2.734985, 2.735, 12.255877], [2.735027, 2.734982, 20.488563], [2.734786, -0.000123, 2.166875], [2.734993, -1.2e-05, 10.288369], [2.735011, -1.2e-05, 18.519162], [5.469894, 2.734718, 2.166867], [5.46998, 2.734967, 10.288368], [5.470014, 2.73499, 18.523181], [2.734923, -6.9e-05, 6.070998], [2.734977, 1.3e-05, 14.223386], [-2.3e-05, 2.734909, 6.071001], [5.46999, 2.735034, 14.223387], [5.470037, 2.734978, 22.447013], [1.353984, 1.385372, 24.474666], [1.239976, 1.494867, 32.314927], [1.248744, 1.48752, 40.180919], [4.063988, 1.33371, 24.462706], [3.974976, 1.239856, 32.315637], [3.981864, 1.248333, 40.181523], [3.852076, 1.203961, -0.023307], [1.406133, 4.136266, 24.462541], [1.494969, 4.229867, 32.314927], [1.487809, 4.220559, 40.180908], [4.116111, 4.084565, 24.47486], [4.22997, 3.974856, 32.315637], [4.220961, 3.981581, 40.18152], [4.265382, 3.851797, -0.023173], [0.000221, -6.1e-05, 26.413674], [0.000467, -0.000166, 34.284517], [0.000735, -0.000746, 42.134732], [2.73484, 2.734917, 26.402862], [2.734479, 2.734834, 34.284517], [2.734808, 2.734102, 42.14207], [1.491541, 1.24561, 28.378497], [1.494969, 1.239801, 36.254107], [1.488563, 1.249567, 44.094069], [4.225438, 1.49255, 28.377996], [4.22997, 1.494812, 36.253396], [4.219687, 1.486333, 44.093536], [1.244594, 3.977275, 28.378386], [1.239976, 3.974801, 36.254107], [1.251863, 3.981253, 44.093822], [3.978473, 4.224215, 28.37809], [3.974975, 4.229812, 36.253396], [3.983484, 4.217393, 44.093342], [5.46998, -2.7e-05, 22.456779], [5.469619, -0.000124, 30.350998], [5.469478, -0.000222, 38.222987], [5.469949, -0.001164, 46.039446], [2.735376, 2.734883, 30.348635], [2.735466, 2.734778, 38.222987], [2.735472, 2.734137, 46.073599], [5.47006, -3.6e-05, 24.427129], [5.469972, -0.000138, 32.315282], [5.46965, -0.0002, 40.177482], [2.735033, 2.734965, 24.456001], [2.734972, 2.734862, 32.315282], [2.734657, 2.734782, 40.166363], [2.734739, 2.734861, -0.074023], [5.469999, -6.2e-05, 28.363875], [5.469972, -0.000194, 36.253752], [5.468098, 0.000702, 44.099051], [2.735036, 2.734935, 28.379184], [2.734972, 2.734806, 36.253752], [2.732797, 2.73526, 44.076565], [2.735023, -1.9e-05, 26.384821], [2.734905, -0.000166, 34.284517], [2.734254, -0.000243, 42.132245], [2.8e-05, 2.734974, 26.398601], [4e-05, 2.734834, 34.284517], [-0.000942, 2.734966, 42.132237], [2.73503, -1.6e-05, 22.409278], [2.734991, -9.3e-05, 30.338188], [2.73504, -0.000222, 38.222987], [2.734282, -0.000382, 46.036067], [5.469994, 2.734912, 30.339412], [5.469906, 2.734778, 38.222987], [5.468966, 2.734776, 46.036052]]}}, "run_times": ["r²SCAN relaxation of a strained layer in the DFT code, 4 runs (20 atoms): 42 to 72 s each on 16 vCPUs (AMD EPYC, Intel Xeon).", "r²SCAN bands and permittivity of a strained layer in the DFT code, 2 runs (20 atoms): 72 to 130 s each on 16 vCPUs (AMD EPYC, Intel Xeon).", "r²SCAN, HSE06, dielectric-dependent hybrid and spin–orbit levels of a strained layer in the DFT code, 2 runs (20 atoms): 105 to 168 s each on 16 vCPUs (AMD EPYC, Intel Xeon).", "r²SCAN relaxation of the superlattice (120 atoms): 315 s on 16 vCPUs (Intel Xeon)."]}